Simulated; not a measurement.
{"material": "NiSb", "structure_type": "space group P6_3/mmc", "space_group": "P6_3/mmc (194)", "method": "Plane-wave PAW DFT, on a perfect, fully ordered crystal. r²SCAN, PBEsol and RPBE each relaxed it at 0 K within its space group, and searched its primitive cell for a lower electronic or magnetic state. Each keeps its own lattice. The main method is r²SCAN, whose lattice and moments any further method takes, with no such search. Spin–orbit coupling is left out unless it's named. Each film or square line is a flawless single crystal at 295 K, with the bulk's bands, and with walls that are assumed to scatter every electron diffusely. Grain boundaries, liners, surface states and confinement are left out, so the narrowest widths only show that model's limit. It's solved in the relaxation-time approximation, in which each state takes the transport time of the nearest patch of the Fermi surface in the bulk's full Boltzmann solution for scattering by phonons. A mean is over 192 evenly spread orientations, as for long grains in series.", "lab_check": "This model passed its lab check on elemental metals' films. With diffuse faces the main method differed from 16 measured rises in resistivity of thin single-crystal films, of 6 elemental metals and nearly all from one laboratory, by 39% on average (12 too low), where our limit for passing is 50%, and gave about half of the one magnet's. It differed from 12 less certain values by a factor of 1.5 on average. An earlier study of this model missed a stricter limit on more films. Lines are unchecked. No compound has a firm check.", "conventional_cell_by_method": {"r²SCAN": {"a_A": 3.9318, "c_A": 5.1175}, "PBEsol": {"a_A": 3.9173, "c_A": 5.0678}, "RPBE": {"a_A": 4.0095, "c_A": 5.2047}}, "primitive_cell_in_r²SCAN": {"vectors_A": [[3.9318, 0.0, 0.0], [-1.9659, 3.4051, 0.0], [0.0, 0.0, 5.1175]], "fractional_sites": [["Ni", 0.0, 0.0, 0.0], ["Ni", 0.0, 0.0, 0.5], ["Sb", 0.3333, 0.6667, 0.25], ["Sb", 0.6667, 0.3333, 0.75]]}, "largest_difference_from_a_fuller_solution_on_the_Cartesian_axes_at_5_to_20_nm_percent": {"r²SCAN": 6.0, "PBEsol": 5.2, "RPBE": 5.5, "r²SCAN with spin–orbit coupling": 5.4}, "widths_nm": [2, 3, 4, 5, 7, 10, 15, 20, 30, 50], "mean_resistivity_uohm_cm": {"r²SCAN": {"bulk": 8.29, "film": [29.8, 23.4, 20.0, 17.9, 15.3, 13.2, 11.6, 10.7, 9.85, 9.18], "line": [58.0, 41.6, 33.4, 28.4, 22.6, 18.2, 14.8, 13.1, 11.4, 10.1]}, "PBEsol": {"bulk": 8.63, "film": [29.6, 23.4, 20.0, 17.9, 15.4, 13.4, 11.8, 11.0, 10.2, 9.5], "line": [56.3, 40.7, 32.8, 28.0, 22.5, 18.3, 14.9, 13.3, 11.6, 10.4]}, "RPBE": {"bulk": 10.9, "film": [32.8, 26.2, 22.7, 20.5, 17.8, 15.8, 14.1, 13.2, 12.4, 11.8], "line": [59.4, 43.5, 35.5, 30.6, 24.9, 20.6, 17.2, 15.5, 13.9, 12.6]}, "r²SCAN with spin–orbit coupling": {"bulk": 8.69, "film": [30.7, 24.1, 20.6, 18.4, 15.8, 13.7, 12.0, 11.1, 10.3, 9.59], "line": [59.1, 42.6, 34.2, 29.1, 23.2, 18.8, 15.3, 13.6, 11.8, 10.5]}}, "least_and_most_of_the_orientations_tried_in_r²SCAN_uohm_cm": {"film": {"5 nm": [13.2, 22.2], "10 nm": [10.9, 15.8], "20 nm": [9.64, 12.4]}, "line": {"5 nm": [23.3, 34.8], "10 nm": [16.0, 22.3], "20 nm": [12.1, 15.6]}}, "by_top_face_in_r²SCAN_uohm_cm": {"(0001), with the current along [11-20]": {"film": {"5 nm": 22.2, "10 nm": 15.0, "20 nm": 11.2}, "line": {"5 nm": 30.9, "10 nm": 19.1, "20 nm": 13.2}}, "(0001), with the current at right angles to [11-20]": {"film": {"5 nm": 22.2, "10 nm": 15.0, "20 nm": 11.2}, "line": {"5 nm": 30.6, "10 nm": 19.1, "20 nm": 13.2}}, "(10-10), with the current along [-12-10]": {"film": {"5 nm": 16.1, "10 nm": 12.3, "20 nm": 10.1}, "line": {"5 nm": 30.9, "10 nm": 19.1, "20 nm": 13.2}}, "(10-10), with the current at right angles to [-12-10]": {"film": {"5 nm": 20.8, "10 nm": 15.4, "20 nm": 12.3}, "line": {"5 nm": 34.6, "10 nm": 22.3, "20 nm": 15.6}}, "(11-20), with the current along [0001]": {"film": {"5 nm": 21.6, "10 nm": 15.8, "20 nm": 12.4}, "line": {"5 nm": 34.6, "10 nm": 22.3, "20 nm": 15.6}}, "(11-20), with the current at right angles to [0001]": {"film": {"5 nm": 17.3, "10 nm": 12.8, "20 nm": 10.3}, "line": {"5 nm": 30.6, "10 nm": 19.1, "20 nm": 13.2}}, "(10-11), with the current along [-12-10]": {"film": {"5 nm": 17.6, "10 nm": 12.9, "20 nm": 10.3}, "line": {"5 nm": 31.0, "10 nm": 19.1, "20 nm": 13.2}}, "(10-11), with the current at right angles to [-12-10]": {"film": {"5 nm": 17.9, "10 nm": 13.3, "20 nm": 10.9}, "line": {"5 nm": 30.6, "10 nm": 19.5, "20 nm": 13.9}}}, "mean_resistivity_of_a_10_nm_line": {"range_across_methods_as_percent_of_their_mean": 12.0, "over_copper's_in_the_same_functional": {"r²SCAN": 2.25, "PBEsol": 2.27, "RPBE": 2.37, "r²SCAN with spin–orbit coupling": 2.31}}, "mean_resistivity_of_a_5_nm_line": {"range_across_methods_as_percent_of_their_mean": 8.8, "over_copper's_in_the_same_functional": {"r²SCAN": 1.96, "PBEsol": 1.95, "RPBE": 1.98, "r²SCAN with spin–orbit coupling": 2.01}}, "run_times": ["r²SCAN relaxation of the crystal, with a search for lower electronic states, in the DFT code (4 atoms): 109 s on 32 vCPUs (Intel Xeon).", "PBEsol relaxation of the crystal, with a search for lower electronic states, in the DFT code (4 atoms): 43 s on 32 vCPUs (AMD EPYC).", "RPBE relaxation of the crystal, with a search for lower electronic states, in the DFT code (4 atoms): 21 s on 32 vCPUs (AMD EPYC).", "r²SCAN phonons and phonon-limited resistivity, in the DFT code (4 atoms): 649 s on 32 vCPUs (AMD EPYC 9755).", "PBEsol phonons and phonon-limited resistivity, in the DFT code (4 atoms): 559 s on 32 vCPUs (Intel Xeon).", "RPBE phonons and phonon-limited resistivity, in the DFT code (4 atoms): 367 s on 32 vCPUs (AMD EPYC 9755).", "r²SCAN with spin–orbit coupling phonons and phonon-limited resistivity, in the DFT code (4 atoms): 2,428 s on 32 vCPUs (AMD EPYC 9755)."]}